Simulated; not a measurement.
{"formula": "La8YMg2", "space_group": "C2/m", "property": "magnetic ground state among collinear orders", "method": {"name": "r²SCAN", "program": "dft", "known_error": "On metals with no moment on V to Ni or in an f shell in our tests, it told rightly whether a magnet has a net moment or is an antiferromagnet in 4 of 7, gave moments to 7 of 18 that have no magnetic order, and made weak magnets' moments several times too large. Its competing phases and elements may have used any of our builds. Put on one zero, their energies agreed within 0.13 meV per atom in nine of ten, but about one magnetic run in fifty ended in another state."}, "notes": ["The moments are spins alone, and a site's is that within a sphere whose radius is about 0.4 of its atom's shortest bond.", "A label such as La1 counts that element's sites, in the structure's order.", "r²SCAN can give a metal moments that are too large, or that the real one lacks, and can choose the wrong order."], "caution": "Some of these results are doubtful; see the notes after them.", "structure": {"cell": {"a": 17.481, "b": 5.628, "c": 8.864, "beta": 115.52}, "sites": [["La", "4i", 0.1023, 0, 0.4678], ["La", "4i", 0.1904, 0, 0.9596], ["La", "4i", 0.3534, 0, 0.8], ["La", "4i", 0.445, 0, 0.2602], ["Y", "2a", 0, 0, 0], ["Mg", "4i", 0.2745, 0, 0.3746]], "relaxed_in": "r²SCAN", "starting_structure": "a calculated one from the Alexandria database"}, "values": {"magnetic_order": "antiferromagnetic", "kind_of_order_is_decided_in_this_method": true, "net_moment_μB_per_formula_unit": 0.0, "site_moments_μB": {"La1": [0.23, -0.23], "La2": [0.18, -0.18], "La4": [0.11, -0.11]}, "list_of_orders": [{"order": "the ground state's order (spins opposed in all of the La2–La2 pairs at 3.39 Å and none of the La1–La1 pairs at 3.80 Å)", "energy_meV_per_magnetic_atom": -11.5}, {"order": "spins opposed in all of the La3–La4 pairs at 3.68 Å and all of the La1–La3 pairs at 4.05 Å (0.2 μB on only 3/8 of the La)", "energy_meV_per_magnetic_atom": -1.3}, {"order": "parallel spins (0.2 μB on Y)", "energy_meV_per_magnetic_atom": 0}]}, "ground_state": {"method": "r²SCAN", "program": "dft", "energy_above_hull_meV_per_atom": 51}, "notes_on_the_results": {"notes": ["By their coarse meshes of k-points, the list's energies can be several meV off.", "Spins are opposed in all of the La2–La2 pairs at 3.39 Å and in none of the La1–La1 pairs at 3.86 Å. The spins form alternating (011) layers, 2.3 Å apart.", "This is the lowest state found from 37 collinear starts. The list's distances and energies, per magnetic atom, are from rougher runs with fewer k-points, on the structure relaxed from parallel spins. With the two compared states relaxed and with the full k-points, this state lies 14.1 meV per magnetic atom below parallel spins. The list leaves out further states, from +5.0 up. The atoms that count as magnetic here are half of the La."]}}